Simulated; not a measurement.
{"formula": "Mg3Si6P8", "space_group": "P4_332", "property": "point defect", "of": {"defect": "interstitial H"}, "method": {"name": "DD-RSH-CAM supercell at one k-point, with the atoms held where r²SCAN left them after a search in PBEsol, and corrected for its size", "program": "VASP 6.6.1, with our DFT code for the band gap and the permittivities, and pydefect 0.10.1 for the correction", "known_error": "Hydrogen's levels were 0.13 eV from measured ones on average in eight semiconductors."}, "notes": ["Only its likeliest places were calculated, so a lower one may have been missed. Only the nearest neighbours are listed, so longer bonds may be left out.", "The remaining notes are on the crystal's structure and ground state.", "The gap in r²SCAN is typically 20 to 30% too narrow, by our tests."], "structure": {"cell": {"a": 11.287}, "sites": [["Mg", "4a", 0.125, 0.125, 0.125], ["Mg", "8c", 0.4888, 0.4888, 0.4888], ["Si", "24e", 0.049, 0.3198, 0.4205], ["P", "8c", 0.3537, 0.3537, 0.3537], ["P", "24e", 0.1117, 0.1374, 0.3757]], "relaxed_in": "r²SCAN", "starting_structure": "a calculated one from the Open Quantum Materials Database"}, "values": {"host_band_gap_eV": 2.84, "stable_charges": [1, -1], "transition_levels": [{"charges": "+1/-1", "above_valence_band_eV": 1.96, "below_conduction_band_eV": 0.88}]}, "ground_state": {"method": "r²SCAN", "program": "our DFT code", "energy_above_hull_meV_per_atom": 8, "magnetic_order": "none"}, "notes_on_the_results": {"notes": ["Charges from +1 to −1 were calculated, in a supercell of 68 atoms whose images lie 11.3 Å apart. There, at one mean-value k-point, away from Γ, VASP relaxed 14 defect structures with PBEsol, and then, with r²SCAN, the best at each charge that the defect held. A relaxation stops, often at its first step in the second functional, once it is predicted to gain under 4 meV more in the first or 8 meV in the second, and that gain is counted. One that runs out of steps may have up to 50 meV left. The size correction (after Kumagai and Oba) uses a static permittivity of 10.9.", "VASP then ran DD-RSH-CAM on three of the defect's structures and on the perfect cell, with the atoms held. Those are the states that were stable in r²SCAN or might become so, and the hybrid hasn't tested any other charge. The valence-band top is the perfect cell's highest level, moved by r²SCAN's step from its k-point to the true top, and the gap of 2.8 eV is DD-RSH-CAM's by our DFT code. DD-RSH-CAM's share of exact exchange falls from 100% at short range to 12% at long range, which is the inverse of the crystal's electronic permittivity, and is half way between at 0.4 Å.", "As the Fermi level rises through the gap, the defect's charge goes from +1 to −1. (+1/−1) lies 1.96 eV above the valence-band top and 0.88 eV below the conduction-band bottom. It takes more than one electron at once (negative U), and there the charge 0 lies 0.76 eV higher by a hydrogen-like estimate.", "Counting from the valence-band top, the study from r²SCAN's energies, in HSE06's gap of 2.7 eV, has (+1/−1) at 1.84 eV. That puts (+1/−1) 0.85 eV below HSE06's conduction-band bottom.", "At a charge of +1, it has 1 P at 1.43 Å. At a charge of −1, it has 1 Si at 1.55 Å."]}, "run_times": {"this_property": ["Our DFT code, r²SCAN DFPT permittivity and Born charges with their ground state (68 atoms, 3×3×3 k-mesh, further k-points of its own for the field's response): 82 s on 16 vCPUs (Intel Xeon).", "Our DFT code, RPA@r²SCAN dielectric matrix at one q-point with its ground state (68 atoms, 1 k-point, 5,999 empty bands, 100 eV screening cutoff): 19 min on 16 vCPUs (Intel Xeon).", "Our DFT code, DD-RSH-CAM single point (68 atoms, 4 k-points): 1.8 min on 32 vCPUs (AMD EPYC).", "Our DFT code, DD-RSH-CAM's screened stand-in single point with band energies (68 atoms, 4 k-points, bands at 3 k-points): 3.5 min on 32 vCPUs (AMD EPYC).", "Our DFT code, r²SCAN single point (68 atoms, 2×2×2 k-mesh): 41 s on 4 vCPUs (Intel Xeon).", "Our DFT code, HSE06 single point with band energies (68 atoms, 4 k-points, bands at 3 k-points): 6.2 min on 32 vCPUs (Intel Xeon).", "Our DFT code, r²SCAN single point with band energies (68 atoms, 3×3×3 k-mesh, bands at 4 k-points): 40 s on 16 vCPUs (Intel Xeon).", "Our DFT code, r²SCAN DFPT Γ-point phonons, permittivity and Born charges with their ground state (68 atoms, 3×3×3 k-mesh, further k-points of its own for the field's response): 6.9 min on 16 vCPUs (Intel Xeon).", "pydefect, finite-size charge corrections, 16 runs: 2 to 3 s each on 4 vCPUs, summing to 34 s.", "Its runs, timed or not, include those on the perfect crystal, and the semilocal search for the defect's structures."]}}